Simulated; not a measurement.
{"material": "amorphous SiO₂/largely crystalline HfO₂ with an oxide layer of 50% Cs and 50% Te", "family": "dipole layers between amorphous silica and largely crystalline hafnia", "design": {"dopant": "Te", "codopant": "Cs", "share": 50}, "added_cations_1e14_per_cm2": {"Cs": 3.63, "Te": 3.63}, "method": "Learned potentials made this structure. NEP89 quenched the two films, and PET-MAD relaxed them, and then, with every mass set to 25 u, melted the middle of the stack at 5000 K, held it at 3200 K for 4.5 ps, cooled it to 1400 K in 9 ps and then to 100 K, and relaxed it. r²SCAN at 500 eV (PAW, Γ point, dipole correction) then relaxed it for up to 12 steps, towards 0.12 eV/Å. Atoms tagged 0 stayed where the potentials put them, and those tagged 2 moved as one body. The undoped stacks' and crystalline oxides' values were calculated beforehand in the DFT code, with the same PAW files. A threshold shift is the vacuum step of a blank, which is the same stack with a layer of HfO₂, less this stack's.", "check_against_measurements": "This method missed its check: for six elements, differences between mean shifts were 0.32 V off, where 0.25 was allowed and predicting no change gives 0.44. That supports a large change's direction, and not its size. The other quantities are unchecked. No measured shift was compared for Cs. No measured shift was compared for Te.", "limits": "There is no silicon channel, gate metal or fixed charge, and the layer was put at the interface by hand. The potentials have no explicit long-range electrostatics. PET-MAD's energies favour large dipoles more than r²SCAN's do, so it probably exaggerates differences between layers. The slab's free faces can set its gap. The melt's height is fixed by an assumed volume for each oxide, which the added thickness mostly repeats.", "note": "This is one small glass. Its step scatters from glass to glass by 0.6 to 1.2 V, depending on the layer, so only the mean of many is a prediction. A state's shares are as the DFT code divides it among the atoms, and another division would give other shares.", "zero_of_the_shifts": "The blank only adds HfO₂ to HfO₂, which should shift nothing, yet its vacuum step lies 0.26 ± 0.05 V from that of the stack with no layer, for an unknown cause. So the zero of these shifts is unsure by about that much, and those from the blank were mostly more negative than the measured ones.", "threshold_shift_of_all_cells_V": {"mean": -1.445, "standard_error": 0.093, "cells": 127, "mean_from_the_stack_with_no_layer": -1.183}, "r2SCAN": {"vacuum_step_hafnia_less_silica_eV": 1.347, "slab_gap_eV": 2.873, "highest_filled_state_shares": {"O": 0.86, "Si": 0.0, "Hf": 0.03, "Te": 0.1, "Cs": 0.0}, "lowest_empty_state_shares": {"O": 0.72, "Si": 0.26, "Hf": 0.0, "Te": 0.01, "Cs": 0.01}, "threshold_shift_V": -2.094, "largest_force_left_eV_per_angstrom": 0.955, "dopants": {"Cs": {"effective_coordination_number": 5.66, "oxygen_bond_angstrom": 3.054, "share_of_its_oxygens_on_Si": 0.19, "share_of_its_oxygens_on_Hf": 0.62}, "Te": {"effective_coordination_number": 3.21, "oxygen_bond_angstrom": 1.911, "share_of_its_oxygens_on_Si": 0.0, "share_of_its_oxygens_on_Hf": 0.69}}, "Si_O_Si_bridges": 48, "oxygens_on_one_Si": 0, "O_O_bonds": 0}, "structure_from_the_learned_potentials": {"cell_angstrom": [10.5, 10.5, 30.0], "elements": "O Si Si O Si Si O O O O O O O O Si Si O Si O O Si O Si O O O O O O O O O Si Si Si Si O Si O O O O O O O O O Si Si Si O O Si O Si Si Si O O Si O Si O O O O O O O O Si O O O O Hf O Hf Hf O O Hf O O Hf O O O O O O O O O Hf O O O O Hf Hf O Hf Hf Hf O O Hf O Hf O O Hf Hf Hf O Hf O Hf Hf O Hf O O O O O O O O O O O O Hf O O Hf O O Hf Hf O O O Te Te O O Te O Cs Te O Cs O Cs O O Cs O O", "tags": "001111010100100111101010100001111000001110011111100001000101111000001001212112212111211222221112121212211222212222211212111111122121111222211212111111111111111111", "positions_angstrom": [[3.792, 8.636, 7.558], [7.759, 6.128, 5.825], [9.819, 1.109, 9.296], [5.527, 9.418, 12.19], [0.071, 8.669, 8.829], [2.099, 9.455, 10.929], [2.529, 9.743, 5.629], [4.056, 5.255, 9.766], [0.84, 8.974, 7.432], [9.662, 7.339, 8.915], [9.82, 1.981, 7.961], [0.315, 0.647, 5.941], [1.132, 8.536, 10.048], [5.934, 2.507, 5.535], [5.158, 8.145, 8.3], [5.85, 0.458, 11.72], [8.073, 3.422, 11.754], [3.188, 1.15, 8.973], [4.595, 1.452, 12.091], [5.305, 6.587, 7.917], [0.829, 1.369, 11.817], [7.894, 6.068, 7.436], [4.824, 5.285, 11.186], [7.062, 10.428, 5.489], [6.5, 3.032, 9.603], [6.581, 5.103, 5.377], [7.075, 1.338, 7.687], [5.059, 8.904, 5.252], [7.426, 7.683, 5.416], [5.083, 8.281, 9.899], [8.197, 5.788, 17.296], [6.098, 0.497, 10.132], [7.449, 4.102, 10.396], [0.003, 4.905, 5.964], [1.467, 10.311, 6.714], [2.9, 5.617, 5.758], [6.392, 8.9, 7.557], [5.436, 4.038, 5.842], [4.133, 4.033, 11.998], [0.794, 5.033, 17.026], [8.574, 1.443, 10.262], [0.161, 3.307, 5.811], [8.515, 2.015, 5.638], [6.412, 5.187, 10.969], [3.04, 10.404, 10.009], [0.606, 1.554, 10.211], [3.193, 2.458, 9.985], [8.443, 1.852, 11.822], [6.097, 1.595, 8.923], [7.073, 1.446, 6.069], [10.377, 5.223, 7.563], [4.625, 1.343, 8.266], [3.629, 8.592, 5.922], [8.639, 4.862, 9.598], [6.535, 8.962, 5.918], [9.963, 1.967, 6.341], [4.356, 5.309, 8.182], [2.057, 2.332, 12.319], [9.2, 5.596, 5.243], [3.511, 2.575, 11.574], [3.109, 8.532, 11.758], [4.659, 8.228, 11.454], [9.703, 10.016, 9.085], [1.372, 5.433, 5.29], [4.016, 4.548, 5.171], [2.956, 5.472, 7.384], [5.168, 4.098, 7.458], [2.117, 0.875, 7.788], [9.887, 1.608, 12.554], [3.246, 7.139, 5.351], [9.157, 5.873, 8.416], [7.226, 0.971, 12.466], [4.228, 7.509, 24.829], [4.174, 3.876, 21.175], [0.73, 10.323, 24.784], [2.447, 5.274, 20.66], [4.146, 9.113, 21.218], [0.73, 3.704, 23.294], [4.23, 8.955, 23.307], [0.666, 3.932, 21.18], [5.982, 5.118, 22.812], [0.601, 2.57, 19.622], [9.81, 4.222, 19.052], [9.28, 1.738, 19.841], [4.229, 3.703, 23.296], [7.57, 6.413, 20.315], [1.86, 0.144, 15.932], [5.982, 10.368, 22.822], [0.729, 5.069, 24.769], [7.728, 10.323, 24.783], [7.732, 5.07, 24.769], [2.48, 5.117, 22.813], [4.225, 6.336, 20.511], [10.224, 9.781, 18.938], [2.562, 10.466, 20.72], [7.727, 2.265, 24.825], [6.616, 1.082, 19.41], [7.727, 7.51, 24.827], [7.753, 4.126, 21.211], [5.979, 6.365, 24.399], [0.759, 7.928, 19.52], [4.228, 2.263, 24.827], [0.73, 8.957, 23.309], [1.33, 10.386, 17.695], [5.87, 10.145, 20.581], [2.48, 2.589, 23.012], [9.48, 7.842, 23.017], [7.73, 8.956, 23.308], [9.478, 10.369, 22.827], [5.96, 5.054, 20.563], [5.979, 7.842, 23.016], [2.479, 10.37, 22.825], [9.479, 6.364, 24.399], [9.478, 1.122, 24.408], [2.479, 6.365, 24.399], [0.76, 6.431, 20.966], [9.436, 5.338, 20.703], [0.73, 2.265, 24.824], [9.569, 0.056, 20.699], [5.979, 1.118, 24.406], [4.26, 1.102, 20.671], [4.212, 7.571, 18.857], [2.433, 3.812, 19.236], [0.901, 1.141, 21.059], [5.499, 9.06, 18.956], [4.796, 1.915, 17.522], [9.585, 6.928, 19.21], [9.479, 2.59, 23.013], [4.234, 10.321, 24.781], [5.859, 6.38, 18.51], [4.231, 5.069, 24.769], [9.007, 6.811, 14.258], [0.782, 9.123, 21.182], [0.276, 2.347, 17.491], [1.824, 6.729, 16.721], [9.48, 5.117, 22.811], [5.978, 2.59, 23.013], [7.728, 3.704, 23.294], [2.48, 7.843, 23.017], [5.711, 3.748, 19.127], [4.072, 2.632, 19.39], [2.479, 1.12, 24.407], [2.516, 9.203, 19.031], [0.73, 7.509, 24.828], [7.768, 9.509, 21.092], [7.705, 7.17, 18.502], [6.738, 1.885, 17.714], [2.267, 1.26, 18.935], [1.26, 10.324, 12.023], [9.718, 4.01, 17.099], [10.092, 4.143, 14.754], [2.485, 2.889, 15.552], [10.407, 5.723, 13.777], [7.103, 0.482, 16.57], [4.636, 9.843, 15.598], [0.838, 8.292, 17.262], [6.152, 5.614, 15.338], [4.763, 6.695, 12.008], [2.222, 6.576, 18.891], [9.344, 9.655, 15.102], [3.736, 7.239, 16.861], [1.402, 6.508, 14.735]]}, "structure_after_r2SCAN": {"cell_angstrom": [10.5, 10.5, 30.0], "elements": "O Si Si O Si Si O O O O O O O O Si Si O Si O O Si O Si O O O O O O O O O Si Si Si Si O Si O O O O O O O O O Si Si Si O O Si O Si Si Si O O Si O Si O O O O O O O O Si O O O O Hf O Hf Hf O O Hf O O Hf O O O O O O O O O Hf O O O O Hf Hf O Hf Hf Hf O O Hf O Hf O O Hf Hf Hf O Hf O Hf Hf O Hf O O O O O O O O O O O O Hf O O Hf O O Hf Hf O O O Te Te O O Te O Cs Te O Cs O Cs O O Cs O O", "tags": "001111010100100111101010100001111000001110011111100001000101111000001001212112212111211222221112121212211222212222211212111111122121111222211212111111111111111111", "positions_angstrom": [[3.792, 8.636, 7.558], [7.759, 6.128, 5.825], [9.819, 1.118, 9.315], [5.537, 9.418, 12.171], [0.068, 8.681, 8.838], [2.095, 9.463, 10.94], [2.529, 9.743, 5.629], [4.044, 5.257, 9.755], [0.84, 8.974, 7.432], [9.66, 7.347, 8.887], [9.82, 1.981, 7.961], [0.315, 0.647, 5.941], [1.138, 8.544, 10.034], [5.934, 2.507, 5.535], [5.158, 8.145, 8.3], [5.845, 0.458, 11.71], [8.058, 3.428, 11.74], [3.187, 1.148, 8.983], [4.585, 1.447, 12.06], [5.305, 6.587, 7.917], [0.82, 1.371, 11.851], [7.894, 6.068, 7.436], [4.819, 5.287, 11.181], [7.062, 10.428, 5.489], [6.503, 3.039, 9.584], [6.581, 5.103, 5.377], [7.075, 1.338, 7.687], [5.059, 8.904, 5.252], [7.426, 7.683, 5.416], [5.076, 8.284, 9.89], [7.74, 6.965, 16.753], [6.104, 0.493, 10.119], [7.448, 4.109, 10.394], [0.003, 4.905, 5.964], [1.467, 10.311, 6.714], [2.9, 5.617, 5.758], [6.392, 8.9, 7.557], [5.436, 4.038, 5.842], [4.137, 4.03, 11.978], [0.602, 5.894, 16.625], [8.564, 1.449, 10.26], [0.161, 3.307, 5.811], [8.515, 2.015, 5.638], [6.4, 5.203, 10.911], [3.04, 10.398, 10.0], [0.603, 1.544, 10.226], [3.193, 2.467, 9.966], [8.437, 1.865, 11.826], [6.097, 1.599, 8.929], [7.073, 1.446, 6.069], [10.377, 5.223, 7.563], [4.625, 1.343, 8.266], [3.629, 8.592, 5.922], [8.643, 4.861, 9.584], [6.535, 8.962, 5.918], [9.963, 1.967, 6.341], [4.356, 5.309, 8.182], [2.055, 2.344, 12.293], [9.2, 5.596, 5.243], [3.502, 2.578, 11.562], [3.107, 8.524, 11.738], [4.658, 8.228, 11.456], [9.699, 10.03, 9.058], [1.372, 5.433, 5.29], [4.016, 4.548, 5.171], [2.956, 5.472, 7.384], [5.168, 4.098, 7.458], [2.117, 0.875, 7.788], [9.871, 1.622, 12.556], [3.246, 7.139, 5.351], [9.157, 5.873, 8.416], [7.209, 0.987, 12.456], [3.921, 8.175, 24.316], [3.915, 4.543, 20.664], [0.424, 10.989, 24.271], [2.175, 5.92, 20.176], [3.848, 9.77, 20.644], [0.423, 4.369, 22.781], [3.924, 9.621, 22.794], [0.355, 4.585, 20.621], [5.675, 5.784, 22.3], [0.288, 3.276, 19.031], [9.441, 4.924, 18.472], [8.98, 2.328, 19.104], [3.922, 4.368, 22.783], [7.377, 7.176, 20.0], [1.605, 0.806, 15.426], [5.675, 11.034, 22.31], [0.422, 5.734, 24.256], [7.42, 10.988, 24.271], [7.425, 5.736, 24.256], [2.173, 5.783, 22.3], [3.894, 7.051, 20.243], [9.937, 10.372, 18.398], [2.197, 11.209, 20.224], [7.42, 2.931, 24.312], [6.172, 2.143, 19.208], [7.42, 8.175, 24.315], [7.454, 4.795, 20.673], [5.672, 7.031, 23.886], [0.486, 8.552, 19.047], [3.921, 2.929, 24.314], [0.423, 9.622, 22.796], [1.063, 10.973, 17.169], [5.562, 10.98, 20.145], [2.173, 3.254, 22.499], [9.173, 8.508, 22.505], [7.423, 9.622, 22.795], [9.171, 11.034, 22.315], [5.686, 5.863, 20.118], [5.672, 8.508, 22.503], [2.172, 11.035, 22.312], [9.172, 7.029, 23.886], [9.171, 1.787, 23.895], [2.172, 7.03, 23.886], [0.479, 7.092, 20.489], [9.128, 6.006, 20.201], [0.423, 2.931, 24.311], [9.281, 0.719, 20.147], [5.672, 1.783, 23.893], [3.863, 1.821, 20.235], [3.928, 8.483, 18.75], [2.196, 4.464, 18.711], [0.539, 1.866, 20.511], [5.242, 9.975, 18.491], [4.756, 2.69, 17.052], [9.309, 7.601, 18.717], [9.172, 3.256, 22.501], [3.927, 10.987, 24.268], [5.602, 7.305, 18.417], [3.924, 5.734, 24.257], [9.894, 7.542, 13.309], [0.462, 9.816, 20.667], [-0.026, 3.228, 16.85], [1.861, 7.445, 16.347], [9.173, 5.783, 22.299], [5.671, 3.255, 22.5], [7.421, 4.37, 22.782], [2.173, 8.509, 22.504], [5.348, 4.689, 18.562], [3.881, 3.354, 18.912], [2.172, 1.785, 23.894], [2.22, 9.899, 18.588], [0.423, 8.175, 24.315], [7.459, 10.267, 20.528], [7.427, 8.102, 18.217], [6.681, 2.679, 17.458], [1.911, 1.932, 18.366], [1.261, 10.328, 12.019], [9.577, 4.858, 16.504], [10.348, 4.78, 14.251], [2.361, 3.488, 15.219], [11.112, 6.16, 13.214], [7.126, 1.199, 16.485], [4.616, 10.566, 15.462], [0.684, 8.915, 16.724], [5.361, 5.856, 15.795], [4.763, 6.696, 11.988], [2.039, 7.27, 18.491], [8.883, 9.657, 14.96], [3.659, 8.146, 16.683], [2.008, 6.819, 14.377]]}, "run_times": ["melt and quench of 2 cells with the learned potential PET-MAD, 64 runs (162 atoms): 2,031 to 5,428 s each on 4 vCPUs (AMD EPYC, Intel Xeon).", "r²SCAN relaxation, 127 runs (162 atoms): 138 to 1,164 s each on 16 vCPUs (AMD EPYC, Intel Xeon).", "HSE06 single point, 4 runs (162 atoms): 661 to 1,314 s each on 16 vCPUs (AMD EPYC, Intel Xeon)."]}